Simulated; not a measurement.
{"property": "core-level binding energies and their shifts (XPS)", "surface": "hydroxylated monoclinic ZrO₂(001), with 7.5 bridging OH per nm²", "species": "SiMe3Cl (chlorotrimethylsilane), after a reaction on the surface. It is split into C3H9Si (bonded to the surface's O) and Cl (bonded to the surface's Zr). Within the adsorbate 1 Si–Cl bond opened.", "structure_from": "r²SCAN+rVV10 in our DFT code relaxed it, after a search with a learned potential. That search was for the whole adsorbate and met this product on the way, so other products may lie lower, and the barrier to it wasn't calculated. In that functional it lies at -1.33 eV from the clean slab and the free adsorbate.", "series": ["Core levels of the products of the adsorption of SiMe3Cl on monoclinic ZrO₂(001), changing how the surface is ended"], "slab": "The slab was cut from the bulk crystal, with 4 trilayers, of which the lowest is held. Water was split on it, at places that were sought with the learned potential PET-MAD and ranked in r²SCAN+rVV10. Its back has the same ending, which is held too. Here its cell has 25 H, 72 O, 32 Zr, Si, 3 C and Cl in all, on 1.07 nm², which makes 0.93 of the added species per nm².", "definition": "A binding energy is the energy that takes one electron out of that atom's core shell, with the other electrons relaxed and the nuclei held, as in the main line of an X-ray photoelectron spectrum (XPS). It counts from the clean face's vacuum level, with the substrate's own lines held where they are on the clean face, as spectra are aligned in practice. A measured spectrum counts from the sample's Fermi level, and so lies several eV lower, so it's the distances between the lines here, the substrate's included, that compare with one. A shift is this line less the other, so that a positive one is a higher binding energy. Its initial-state part is the change in the depth of the shell's Kohn–Sham level without a hole, and its final-state part is the rest, which is negative where the hole is better screened. Satellites, multiplets and vibrations are left out.", "method": "Plane-wave PAW DFT in VASP 6.6.1, in r²SCAN, HSE06 and PBEsol, all on that one structure, with a cutoff of 450 eV, real-space projectors, Gaussian smearing of 0.05 eV, the Γ point, and the Coulomb kernel cut off across the vacuum. The PAW files are H, O, Zr_sv, Si_GW, C and Cl_GW. Each energy is the difference of two self-consistent total energies, with and without the hole (ΔSCF). The hole is spherical and has no spin, and the rest of the core is frozen. The runs have no spin. The electron leaves the slab. Our own classical correction turns the thin slab, with a hole in every cell, into a thick solid with one hole. It treats the hole as a charge in a layered dielectric (after Komsa and Pasquarello, Phys. Rev. Lett. 110, 095505, 2013), whose permittivity is the slab's own answer to a field in r²SCAN. With a hole the bands' fillings are held, with few or no empty bands, so VASP's warnings of too few bands and of their order are expected. The energy is minimised until a step gains under 3 meV, or for at most 16 steps (twice, if those still gain over 30), in PBEsol from the ground state's orbitals, and then in each other functional from the last one's. That aims at the state which grows out of the ground state, though where the hole pulls an empty level down, electrons can drift into it. Charges are Bader's, from critic2, and count the hole's own. They're only a rough guide to a shift, since a hole makes its atom's basin swell, and the border between two atoms of one element moves easily. So a species' gain of Bader electrons overstates what the hole draws from the slab, most of all where its atom is bonded to the surface. A bond here is a distance within about 0.4 Å of the sum of two covalent radii. For H that is 0.3 Å, so a line's fragment may be named without an H that bridges to the surface.", "scale": "The calculation gives only differences, so each functional is made to match one measured line of each element, which no shift depends on: Si 2p3/2 at 107.1 eV in SiH4 gas (our estimate from the 107.3 eV that Ozaki et al., 2016 give for Si 2p, which we take for the doublet's centre); Cl 2p3/2 at 207.39 eV in HCl gas (as given by Beach, 1985); C 1s at 290.84 eV in CH4 gas (as given by Wang and Chong, 2025); Zr 3d5/2 at 178.8 eV from the Fermi level in zirconium (as given by the X-Ray Data Booklet), with HSE06 made to match r²SCAN on ZrCl4 gas instead; O 1s at 539.9 eV in H2O gas (as given by Ozaki et al., 2016). ", "known_errors": "Our lab check was on OH, water and small molecules on oxides, half of them on TiO₂. r²SCAN missed 14 measured shifts between two lines of one element in one sample by 0.30 eV on average, or 11% of their mean size (HSE06 by 0.31 eV and PBEsol by 0.29 eV), and by 1.1 at most, and had the right sign in 14 of the 14 of 0.2 eV or more. It missed 4 distances between lines of unlike elements by 0.34 eV on average, or 0.16% (HSE06 by 0.26 eV and PBEsol by 0.53 eV), and by 0.5 at most. That met our own marks. It had no case like this one, with such a species on this sort of substrate, so these values' errors may be larger. A transition metal's own line in a compound is less sure: r²SCAN missed 6 measured shifts of Ti, Cr, Fe and Co between gases by 0.45 eV on average, or 18% (HSE06 by 0.30 eV). The scale of Zr is set in a metallic crystal, and carries over to other materials less well. On such scales r²SCAN's binding energies of gases were off from measurements by -0.1 to +0.1 eV for Sn, -1.2 to -0.3 eV for Ti, -1.1 to -0.3 eV for Cr, +0.3 to +0.4 eV for Fe and +0.2 to +0.9 eV for Co (at most 0.3%), and no other element was tested. A distance between such a line and another element's has that error too, and shifts between like compounds should be surer. On the molecules by which we chose the PAW files, r²SCAN's shifts differed on average from those of all-electron PySCF, whose whole core relaxes, by 0.18 eV for Si (7%; 6 molecules; 0.11 eV in the final-state part alone), 0.09 eV for Cl (3%; 7 molecules; 0.03 eV in the final-state part alone), 0.05 eV for C (1%; 10 molecules; 0.03 eV in the final-state part alone), 0.05 eV for Zr (2%; 4 molecules; 0.05 eV in the final-state part alone) and 0.03 eV for O (2%; 8 molecules; 0.05 eV in the final-state part alone). In tests on a few insulators and semiconductors, a line moved by 0.03 eV on average and 0.16 at most with the holes twice as far apart, at the same coverage (21 holes, in PBEsol); by 0.03 eV on average and 0.10 at most with a thicker slab (9 holes, in PBEsol); by 0.01 eV on average and 0.08 at most with a finer k-mesh (15 holes, in PBEsol); by 0.03 eV on average and 0.13 at most with a cutoff of 600 eV and exact projectors (9 holes, in r²SCAN). Between our thin slabs of one compound, the distance of the substrate's own lines from each other varies by up to about 0.4 eV (0.7 in SrTiO₃). No shift of a surface species from a free molecule was checked against measurements, and such a one also has the error of the face's vacuum level. The lines are for this coverage, and include the field of the species in the other cells. In three PBEsol tests outside metals, a quarter of the coverage moved a line by 0.14 to 0.37 eV, or 14 to 27% of the species' change to the vacuum level. A line also depends on its structure: bonds 0.02 Å shorter moved one molecule's Hf 4f by 0.22 eV.", "substrate": {"about": "Its own lines are of a hole on one atom near the clean slab's middle, which is only 5 Å under its outermost atoms, moved by their initial-state shifts to the mean of that element's atoms there.", "binding_energy_eV": {"Zr 3d5/2": {"r²SCAN": 186.62, "HSE06": 186.68, "PBEsol": 186.25}, "O 1s": {"r²SCAN": 535.02, "HSE06": 535.05, "PBEsol": 535.13}}, "standard_deviation_of_those_atoms'_levels_in_r²SCAN_eV": {"Zr": 0.03, "O": 0.14}, "electronic_permittivity_in_the_slab's_middle_in_r²SCAN": 4.6, "change_of_the_vacuum_level_from_the_clean_face's_in_r²SCAN_eV": -0.06}, "lines": [{"line": "Si 2p3/2", "atom": "Si1", "which_is": "Si in C3H9Si, bonded to 3 C, and to O of the surface", "atoms_like_it_with_itself": 1, "bond_lengths_ang": {"C": [1.87, 1.87, 1.88], "surface O": [1.7]}, "height_over_the_clean_face's_outermost_heavy_atom_ang": 1.6, "binding_energy_eV": {"r²SCAN": 105.74, "HSE06": 105.81, "PBEsol": 105.69}, "shifts": [{"from": "free SiMe3Cl's Si bonded to 3 C and Cl", "eV": {"r²SCAN": -1.17, "HSE06": -1.14, "PBEsol": -1.21}, "initial-state_part_in_r²SCAN_eV": -0.08, "final-state_part_in_r²SCAN_eV": -1.09}], "in_r²SCAN": {"bader_charge_without_and_with_the_hole_e": [2.88, 2.11], "species'_gain_of_bader_electrons_with_the_hole": 0.27, "correction_for_the_hole's_images_already_included_eV": 3.44}}, {"line": "Cl 2p3/2", "atom": "Cl2", "which_is": "Cl, bonded to Zr of the surface", "atoms_like_it_with_itself": 1, "bond_lengths_ang": {"surface Zr": [2.58]}, "hydrogen_bonds": ["accepted from O, 2.46 Å from the H"], "height_over_the_clean_face's_outermost_heavy_atom_ang": 1.2, "binding_energy_eV": {"r²SCAN": 202.63, "HSE06": 202.64, "PBEsol": 202.72}, "shifts": [{"from": "free SiMe3Cl's Cl bonded to Si", "eV": {"r²SCAN": -2.69, "HSE06": -2.66, "PBEsol": -2.61}, "initial-state_part_in_r²SCAN_eV": -1.1, "final-state_part_in_r²SCAN_eV": -1.59}], "in_r²SCAN": {"bader_charge_without_and_with_the_hole_e": [-0.73, 0.02], "species'_gain_of_bader_electrons_with_the_hole": 0.21, "correction_for_the_hole's_images_already_included_eV": 3.28}}, {"line": "C 1s", "atom": "C3", "which_is": "C in C3H9Si, bonded to 3 H and Si", "atoms_like_it_with_itself": 3, "bond_lengths_ang": {"H": [1.09, 1.09, 1.1], "Si": [1.87]}, "height_over_the_clean_face's_outermost_heavy_atom_ang": 1.7, "binding_energy_eV": {"r²SCAN": 288.77, "HSE06": 288.82, "PBEsol": 288.77}, "shifts": [{"from": "free SiMe3Cl's C bonded to 3 H and Si", "eV": {"r²SCAN": -1.38, "HSE06": -1.34, "PBEsol": -1.42}, "initial-state_part_in_r²SCAN_eV": -0.16, "final-state_part_in_r²SCAN_eV": -1.22}], "in_r²SCAN": {"bader_charge_without_and_with_the_hole_e": [-0.75, -1.41], "species'_gain_of_bader_electrons_with_the_hole": 0.11, "range_of_the_like_atoms'_initial-state_shifts_from_this_one_eV": [-0.13, 0.19], "correction_for_the_hole's_images_already_included_eV": 3.44}}, {"line": "Zr 3d5/2", "atom": "Zr4", "which_is": "surface Zr bonded to 6 O, and to Cl of the species", "atoms_like_it_with_itself": 1, "bond_lengths_ang": {"O": [2.01, 2.1, 2.15, 2.16, 2.23, 2.29], "species Cl": [2.58]}, "height_over_the_clean_face's_outermost_heavy_atom_ang": -1.1, "binding_energy_eV": {"r²SCAN": 186.51, "HSE06": 186.54, "PBEsol": 186.14}, "shifts": [{"from": "the substrate's own line", "eV": {"r²SCAN": -0.11, "HSE06": -0.13, "PBEsol": -0.11}, "initial-state_part_in_r²SCAN_eV": -0.24, "final-state_part_in_r²SCAN_eV": 0.13}], "in_r²SCAN": {"bader_charge_without_and_with_the_hole_e": [2.64, 2.68], "correction_for_the_hole's_images_already_included_eV": 3.03}}, {"line": "O 1s", "atom": "O5", "which_is": "surface O bonded to 2 Zr, and to Si of the species", "atoms_like_it_with_itself": 1, "bond_lengths_ang": {"Zr": [2.11, 2.25], "species Si": [1.7]}, "hydrogen_bonds": ["accepted from O, 2.29 Å from the H"], "height_over_the_clean_face's_outermost_heavy_atom_ang": -0.1, "binding_energy_eV": {"r²SCAN": 535.96, "HSE06": 536.0, "PBEsol": 536.01}, "shifts": [{"from": "the substrate's own line", "eV": {"r²SCAN": 0.94, "HSE06": 0.95, "PBEsol": 0.88}, "initial-state_part_in_r²SCAN_eV": 0.39, "final-state_part_in_r²SCAN_eV": 0.55}], "in_r²SCAN": {"bader_charge_without_and_with_the_hole_e": [-1.49, -0.9], "correction_for_the_hole's_images_already_included_eV": 3.18}}], "agreement_of_the_functionals": {"shifts_whose_sign_they_agree_on": 5, "shifts_whose_sign_they_disagree_on": 0, "their_mean_span": "0.06 eV, or 5% of the shifts' mean size"}, "clean_face's_top_atoms'_binding_energies_in_r²SCAN_eV": ["O bonded to H and 2 Zr, 0.0 Å deep: 536.23", "Zr bonded to 6 O, 1.2 Å deep: 186.58", "Zr bonded to 7 O, 1.5 Å deep: 186.75", "O bonded to 2 Zr, 0.3 Å deep: 534.55", "O bonded to 3 Zr, 1.8 Å deep: 534.93", "O bonded to 4 Zr, 2.6 Å deep: 535.42", "O bonded to H and 2 Zr, 0.7 Å deep: 536.41"], "structure": {"about": "In Å, with z along the outward normal. The atoms with lines are numbered, and the rest of the species and the slab's nearest atoms follow.", "cell_ang": [[10.255, 0.0, 0.0], [0.0, 10.464, 0.0], [0.0, 0.0, 25.0]], "atoms": ["Si1 0.00 0.00 0.00", "Cl2 -3.35 -0.40 -0.35", "C3 1.85 0.28 0.13", "Zr4 -4.11 -1.17 -2.69", "O5 -0.32 -0.16 -1.66", "C -0.90 1.45 0.79", "H -0.20 2.23 1.10", "H -1.68 1.89 0.17", "H -1.41 1.10 1.69", "H 2.12 0.34 1.18", "H 2.45 -0.54 -0.28", "H 2.16 1.20 -0.36", "C -0.38 -1.54 0.98", "H 0.42 -2.28 0.89", "H -0.44 -1.25 2.03", "H -1.32 -2.02 0.72", "H -0.11 2.64 -0.85", "O -5.77 -0.27 -2.02", "O -2.84 0.36 -3.38", "Zr 1.02 -1.29 -2.83", "O -4.93 -2.88 -1.67", "O -4.66 -2.68 -4.14", "O -2.20 -2.29 -2.46", "Zr -1.12 1.37 -3.11", "O -5.12 -0.13 -4.46", "H -1.81 -1.90 -1.66", "H 3.47 -1.51 -2.11", "H 0.72 -3.51 -1.18", "H -4.43 1.67 -1.13", "O 0.19 -2.85 -1.64", "O 0.22 2.41 -1.73", "O -0.10 -0.17 -4.37", "O 2.82 -2.24 -2.36", "O -2.28 3.01 -2.24", "O -7.38 3.02 -2.34", "H -5.03 -2.89 -0.71", "H -1.64 3.71 -1.98", "O 2.20 0.31 -3.39", "H -6.74 3.67 -1.95", "Zr -6.25 1.32 -3.11"]}, "run_times": ["the ground state of a slab in VASP, in PBEsol and then r²SCAN and then HSE06, with its answer to a field (134 atoms): 2,552 s on 16 vCPUs (AMD EPYC).", "a core hole of a slab in VASP, in PBEsol and then r²SCAN and then HSE06, 5 runs (134 atoms): 1,057 to 1,529 s each on 16 vCPUs (AMD EPYC, Intel Xeon)."]}